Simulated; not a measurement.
{"formula": "VFeIrAl", "space_group": "F-43m", "property": "plasma frequency and Fermi velocity", "method": {"name": "r²SCAN", "program": "The DFT code and BoltzTraP2 26.3.1", "known_error": "In our tests on 28 metals, its plasma frequencies missed the measured ones by 13% in the median and were mostly too high, most of all in the magnets Fe and FeSn, at 1.7 and 2.6 times the measured."}, "notes": ["BoltzTraP2 interpolated the bands from 468 irreducible k-points. The sums over the Fermi surface are at 300 K, without spin–orbit coupling. The plasma frequency is Drude's, unscreened. All electrons are taken to have one mean free path λ, which isn't calculated. Correlations that make electrons heavier are left out.", "These are the figures of the magnetic order that is given, and can change much with that order.", "The remaining notes are on the crystal's structure and ground state.", "r²SCAN puts the magnetic metals Cr, Fe and Co too low in energy beside many of their compounds, so one that has been made can seem unstable, most of all where that element is among its competing phases.", "r²SCAN can give a metal moments that are too large, or that the real one lacks, and can choose the wrong order."], "caution": "The crystal's structure or ground state is in some doubt; see the notes after the results.", "structure": {"cell": {"a": 5.926}, "sites": [["V", "4a", 0, 0, 0], ["Fe", "4c", 0.25, 0.25, 0.25], ["Ir", "4d", 0.75, 0.75, 0.75], ["Al", "4b", 0.5, 0.5, 0.5]], "relaxed_in": "r²SCAN", "starting_structure": "a calculated one from the Open Quantum Materials Database"}, "values": {"plasma_frequency_eV": 2.66, "rms_fermi_velocity_1e5_m_per_s": 3.05, "resistivity_times_mean_free_path_1e-16_ohm_m2": 22.1}, "ground_state": {"method": "r²SCAN", "program": "dft", "energy_above_hull_meV_per_atom": 36, "magnetic_order": "antiferromagnetic"}, "notes_on_the_results": {"notes": ["On their own k-mesh, these sums have 0.38 states per eV and atom at the Fermi level.", "The remaining notes are on the crystal's structure and ground state.", "In its magnetic order, a distortion strains the crystal by up to 1.1%, which is averaged out in the structure that is given."]}, "run_times": {"this_property": ["r²SCAN single point with band energies, 5 runs (8 atoms, 864 k-points, spin-polarised): from 17 s (bands at 84 k-points) to 34 s (bands at 320 k-points) on 16 vCPUs (AMD EPYC), summing to 2.1 min.", "BoltzTraP2, band interpolation and Boltzmann transport, 3 runs (8 atoms, 10 bands): from 6 s (84 irreducible k-points) to 8 s (468 irreducible k-points) on 4 vCPUs (AMD EPYC), summing to 21 s.", "Together these used 35 vCPU-minutes."]}}